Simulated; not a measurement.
{"formula": "WNiRh6", "space_group": "C2/m", "property": "plasma frequency and Fermi velocity", "method": {"name": "r²SCAN", "program": "The DFT code and BoltzTraP2 26.3.1", "known_error": "In our tests on 28 metals, its plasma frequencies missed the measured ones by 13% in the median and were mostly too high, most of all in the magnets Fe and FeSn, at 1.7 and 2.6 times the measured."}, "notes": ["BoltzTraP2 interpolated the bands from 4337 irreducible k-points. The sums over the Fermi surface are at 300 K, without spin–orbit coupling. The plasma frequency is Drude's, unscreened. All electrons are taken to have one mean free path λ, which isn't calculated. Correlations that make electrons heavier are left out.", "These are the figures of the magnetic order that is given, and can change much with that order."], "caution": "The crystal's structure or ground state is in some doubt; see the notes after the results.", "values": {"plasma_frequency_eV": 4.47, "rms_fermi_velocity_1e5_m_per_s": 3.02, "resistivity_times_mean_free_path_1e-16_ohm_m2": 8.24, "lowest_plasma_frequency_eV": 4.31, "highest_plasma_frequency_eV": 4.7, "resistivity_times_mean_free_path_along_best_axis_1e-16_ohm_m2": 7.53, "resistivity_times_mean_free_path_along_worst_axis_1e-16_ohm_m2": 8.84, "spin_polarisation_of_current_percent": -16}, "structure": {"cell": {"a": 8.459, "b": 3.797, "c": 7.589, "beta": 116.69}, "sites": [["W", "2a", 0, 0, 0], ["Ni", "2c", 0, 0, 0.5], ["Rh", "4i", 0.2502, 0, 0.8743], ["Rh", "4i", 0.2509, 0, 0.3761], ["Rh", "4i", 0.4987, 0, 0.7509]], "relaxed_in": "r²SCAN", "starting_structure": "a calculated one from the Alexandria database"}, "ground_state": {"method": "r²SCAN", "program": "dft", "energy_above_hull_meV_per_atom": 62, "magnetic_order": "ferromagnetic"}, "notes_on_the_results": {"notes": ["The plasma frequency is 4.70 eV at 10° from a, 4.38 at 10° from the normal to the ab plane and 4.31 along b, with a root mean square of 4.47.", "The resistivity times λ is 7.53 × 10⁻¹⁶ Ω m² at 9° from a, 8.45 along b and 8.84 at 9° from the normal to the ab plane, with a harmonic mean of 8.24.", "The mean plasma frequency is 2.90 eV for the majority spin and 3.40 eV for the minority spin, which add in squares. In these sums the two spins have 0.52 and 0.62 states per eV and atom, with root-mean-square velocities of 2.89 and 3.12 × 10⁵ m/s. With one relaxation time, the current's spin polarisation is 16%, in favour of the minority spin.", "The remaining notes are on the crystal's structure and ground state.", "DFT often gives a metal weak moments that the real one lacks, so this one's may not be real."]}, "run_times": {"this_property": ["r²SCAN single point with band energies, 17 runs (8 atoms, 864 k-points, spin-polarised): from 23 s (bands at 307 k-points) to 91 s (bands at 542 k-points) on 16 vCPUs, summing to 11 min.", "BoltzTraP2, band interpolation and Boltzmann transport, 3 runs (8 atoms, 17 bands): from 5 s (202 irreducible k-points) to 17 s (1,440 irreducible k-points) on 4 vCPUs (AMD EPYC), summing to 29 s.", "BoltzTraP2, band interpolation and Boltzmann transport (8 atoms, 17 bands, 4,337 irreducible k-points): 63 s on 32 vCPUs (AMD EPYC).", "Together these used 3.5 vCPU-hours."]}}